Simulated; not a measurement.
{"formula": "Y3AuAl3", "space_group": "C2/m", "property": "magnetic moments under pressure", "method": {"name": "r²SCAN, from cells of slightly less and more volume with the shape and atoms relaxed, at 0 K", "program": "dft", "known_error": "In our tests of r²SCAN on three strongly magnetic metals, the net moment's fall with pressure was within 12% of the measured one in two of them, but three times too small in YFe₂, and in 29 crystals whose d ln m/d ln V was 1 or more, another meta-GGA found no magnetic order in half, and typically differed by a factor of two in the rest."}, "notes": ["The values leave out spin–orbit coupling."], "caution": "The crystal's structure or ground state is in some doubt; see the notes after the results.", "values": {"log_moment_slope_with_log_volume": -1.1, "hydrostatic_bulk_modulus_GPa": 77.2}, "structure": {"cell": {"a": 10.886, "b": 4.441, "c": 14.469, "beta": 110.05}, "sites": [["Y", "4i", 0.0293, 0, 0.3796], ["Y", "4i", 0.1035, 0, 0.9226], ["Y", "4i", 0.2421, 0, 0.2273], ["Au", "4i", 0.2514, 0, 0.6085], ["Al", "4i", 0.3626, 0, 0.4613], ["Al", "4i", 0.3922, 0, 0.9239], ["Al", "4i", 0.4637, 0, 0.7667]], "relaxed_in": "r²SCAN", "starting_structure": "a calculated one from the Alexandria database"}, "ground_state": {"method": "r²SCAN", "program": "dft", "energy_above_hull_meV_per_atom": 26, "magnetic_order": "ferromagnetic", "kind_of_order_is_decided_in_this_method": false}, "notes_on_the_results": {"notes": ["With 2% less and more volume (steps of 0.02 in ln V), and the shape and atoms relaxed, in the same magnetic order, the pressure changes by +1.61 and −1.48 GPa, which is a bulk modulus of 77.2 GPa. Each 1% of volume changes a by 0.30%, b by 0.33% and c by 0.38%, and the angles too.", "The integral of the spin density's size, which is 0.10 μB per atom, changes by +2.04% when squeezed and by −2.38% when stretched, so d ln m/d ln V is −1.10. The net moment changes by +0.016 and −0.018 μB per formula unit.", "The remaining notes are on the crystal's structure and ground state.", "The magnetic order is undecided, since the lowest states are too close to rank with confidence. DFT often gives a metal weak moments that the real one lacks, so this one's may not be real."]}, "run_times": {"this_property": ["r²SCAN relaxation in a fixed cell, 7 runs (14 atoms, 288 k-points, spin-polarised): from 51 s (1 step) to 99 s (3 steps) on 16 vCPUs (AMD EPYC), summing to 9.9 min."]}}